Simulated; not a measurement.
{"property": "core-level binding energies and their shifts (XPS)", "surface": "hydroxylated monoclinic HfO₂(-111), with 2.3 terminal OH and 2.3 bridging OH per nm²", "species": "What this step leaves on the surface.", "step": "First ligand exchange, on hydroxylated monoclinic HfO₂(-111), with 2.3 terminal OH and 2.3 bridging OH per nm²: SiH₂(NEt₂)₂ binds at O–H and loses NEt₂ as HNEt₂", "equation": "O–H* + SiH₂(NEt₂)₂ → O–SiH₂(NEt₂)* + HNEt₂", "notation": "A star marks what is bound to the surface. NEt₂ is diethylamido.", "molecules": ["SiH₂(NEt₂)₂, bis(diethylamino)silane (BDEAS)", "HNEt₂, diethylamine"], "structure_from": "r²SCAN+rVV10 in our DFT code relaxed it, after a search with a learned potential. In that functional the step's energy is -1.56 eV, where a negative one is downhill. That doesn't show that the step occurs, and the product may have lower forms.", "series": ["Core levels after a step on several surfaces: SiH₂(NEt₂)₂ binds at X–H and loses NEt₂ as HNEt₂, changing the surface", "Core levels after a step on hydroxylated monoclinic HfO₂(-111), with 2.3 terminal OH and 2.3 bridging OH per nm²: SiH₂L₂ binds at O–H and loses L as HL, changing the ligand L", "Core levels after a step on hydroxylated monoclinic HfO₂(-111), with 2.3 terminal OH and 2.3 bridging OH per nm²: a precursor of Si binds at O–H and loses NEt₂ as HNEt₂, changing the rest of the precursor", "Core levels after a step on hydroxylated monoclinic HfO₂(-111), with 2.3 terminal OH and 2.3 bridging OH per nm²: SiH₂(NEt₂)₂ loses one NEt₂ after another, the first as it arrives from the gas, changing the number of ligands already lost"], "slab": "The slab was cut from the bulk crystal, with 3 trilayers, of which the lowest is held. Water was split on it, at places that were sought with the learned potential PET-MAD and ranked in r²SCAN+rVV10. Its back has the same ending, which is held too. Here its cell has 78 O, 36 Hf, 23 H, Si, 4 C and N in all, on 1.31 nm², which makes 0.76 of the added species per nm². A terminal OH can lean over to bridge two Hf at almost no change of energy, so an adsorbate can move it. On the like face of ZrO₂ every OH is bridging.", "definition": "A binding energy is the energy that takes one electron out of that atom's core shell, with the other electrons relaxed and the nuclei held, as in the main line of an X-ray photoelectron spectrum (XPS). It counts from the clean face's vacuum level, with the substrate's own lines held where they are on the clean face, as spectra are aligned in practice. A measured spectrum counts from the sample's Fermi level, and so lies several eV lower, so it's the distances between the lines here, the substrate's included, that compare with one. A shift is this line less the other, so that a positive one is a higher binding energy. Its initial-state part is the change in the depth of the shell's Kohn–Sham level without a hole, and its final-state part is the rest, which is negative where the hole is better screened. Satellites, multiplets and vibrations are left out.", "method": "Plane-wave PAW DFT in VASP 6.6.1, in r²SCAN, HSE06 and PBEsol, all on that one structure, with a cutoff of 450 eV, real-space projectors, Gaussian smearing of 0.05 eV, the Γ point, and the Coulomb kernel cut off across the vacuum. The PAW files are O, Hf_sv_GW, H, Si_GW, C and N_GW. Each energy is the difference of two self-consistent total energies, with and without the hole (ΔSCF). The hole is spherical and has no spin, and the rest of the core is frozen. The runs have no spin. The electron leaves the slab. Our own classical correction turns the thin slab, with a hole in every cell, into a thick solid with one hole. It treats the hole as a charge in a layered dielectric (after Komsa and Pasquarello, Phys. Rev. Lett. 110, 095505, 2013), whose permittivity is the slab's own answer to a field in r²SCAN. With a hole the bands' fillings are held, with few or no empty bands, so VASP's warnings of too few bands and of their order are expected. The energy is minimised until a step gains under 3 meV, or for at most 16 steps (twice, if those still gain over 30), in PBEsol from the ground state's orbitals, and then in each other functional from the last one's. That aims at the state which grows out of the ground state, though where the hole pulls an empty level down, electrons can drift into it. Charges are Bader's, from critic2, and count the hole's own. They're only a rough guide to a shift, since a hole makes its atom's basin swell, and the border between two atoms of one element moves easily. So a species' gain of Bader electrons overstates what the hole draws from the slab, most of all where its atom is bonded to the surface. A bond here is a distance within about 0.4 Å of the sum of two covalent radii. For H that is 0.3 Å, so a line's fragment may be named without an H that bridges to the surface.", "scale": "The calculation gives only differences, so each functional is made to match one measured line of each element, which no shift depends on: Si 2p3/2 at 107.1 eV in SiH4 gas (our estimate from the 107.3 eV that Ozaki et al., 2016 give for Si 2p, which we take for the doublet's centre); N 1s at 405.52 eV in NH3 gas (as given by Jana and Herbert, 2023); C 1s at 290.84 eV in CH4 gas (as given by Wang and Chong, 2025); Hf 4f7/2 at 14.2 eV from the Fermi level in hafnium (as given by the X-Ray Data Booklet), with HSE06 made to match r²SCAN on HfCl4 gas instead; O 1s at 539.9 eV in H2O gas (as given by Ozaki et al., 2016). ", "known_errors": "Our lab check was on OH, water and small molecules on oxides, half of them on TiO₂. r²SCAN missed 14 measured shifts between two lines of one element in one sample by 0.30 eV on average, or 11% of their mean size (HSE06 by 0.31 eV and PBEsol by 0.29 eV), and by 1.1 at most, and had the right sign in 14 of the 14 of 0.2 eV or more. It missed 4 distances between lines of unlike elements by 0.34 eV on average, or 0.16% (HSE06 by 0.26 eV and PBEsol by 0.53 eV), and by 0.5 at most. That met our own marks. It had no case like this one, with such a species on this sort of substrate, so these values' errors may be larger. A transition metal's own line in a compound is less sure: r²SCAN missed 6 measured shifts of Ti, Cr, Fe and Co between gases by 0.45 eV on average, or 18% (HSE06 by 0.30 eV). The scale of Hf is set in a metallic crystal, and carries over to other materials less well. On such scales r²SCAN's binding energies of gases were off from measurements by -0.1 to +0.1 eV for Sn, -1.2 to -0.3 eV for Ti, -1.1 to -0.3 eV for Cr, +0.3 to +0.4 eV for Fe and +0.2 to +0.9 eV for Co (at most 0.3%), and no other element was tested. A distance between such a line and another element's has that error too, and shifts between like compounds should be surer. On the molecules by which we chose the PAW files, r²SCAN's shifts differed on average from those of all-electron PySCF, whose whole core relaxes, by 0.18 eV for Si (7%; 6 molecules; 0.11 eV in the final-state part alone), 0.04 eV for N (1%; 8 molecules; 0.02 eV in the final-state part alone), 0.05 eV for C (1%; 10 molecules; 0.03 eV in the final-state part alone), 0.04 eV for Hf (2%; 3 molecules; 0.25 eV in the final-state part alone) and 0.03 eV for O (2%; 8 molecules; 0.05 eV in the final-state part alone). In tests on a few insulators and semiconductors, a line moved by 0.03 eV on average and 0.16 at most with the holes twice as far apart, at the same coverage (21 holes, in PBEsol); by 0.03 eV on average and 0.10 at most with a thicker slab (9 holes, in PBEsol); by 0.01 eV on average and 0.08 at most with a finer k-mesh (15 holes, in PBEsol); by 0.03 eV on average and 0.13 at most with a cutoff of 600 eV and exact projectors (9 holes, in r²SCAN). Between our thin slabs of one compound, the distance of the substrate's own lines from each other varies by up to about 0.4 eV (0.7 in SrTiO₃). No shift of a surface species from a free molecule was checked against measurements, and such a one also has the error of the face's vacuum level. The lines are for this coverage, and include the field of the species in the other cells. In three PBEsol tests outside metals, a quarter of the coverage moved a line by 0.14 to 0.37 eV, or 14 to 27% of the species' change to the vacuum level. A line also depends on its structure: bonds 0.02 Å shorter moved one molecule's Hf 4f by 0.22 eV.", "substrate": {"about": "Its own lines are of a hole on one atom near the clean slab's middle, which is only 5 Å under its outermost atoms, moved by their initial-state shifts to the mean of that element's atoms there.", "binding_energy_eV": {"Hf 4f7/2": {"r²SCAN": 21.33, "HSE06": 21.31, "PBEsol": 20.97}, "O 1s": {"r²SCAN": 535.2, "HSE06": 535.2, "PBEsol": 535.35}}, "standard_deviation_of_those_atoms'_levels_in_r²SCAN_eV": {"Hf": 0.05, "O": 0.21}, "electronic_permittivity_in_the_slab's_middle_in_r²SCAN": 4.5, "change_of_the_vacuum_level_from_the_clean_face's_in_r²SCAN_eV": -0.34}, "lines": [{"line": "Si 2p3/2", "atom": "Si1", "which_is": "Si in C4H12NSi, bonded to 2 H and N, and to O of the surface", "atoms_like_it_with_itself": 1, "bond_lengths_ang": {"H": [1.49, 1.5], "N": [1.8], "surface O": [1.62]}, "height_over_the_clean_face's_outermost_heavy_atom_ang": 0.9, "binding_energy_eV": {"r²SCAN": 106.17, "HSE06": 106.22, "PBEsol": 106.06}, "shifts": [{"from": "free SiH2(NEt2)2's Si bonded to 2 H and 2 N", "eV": {"r²SCAN": 0.05, "HSE06": 0.06, "PBEsol": 0.0}, "initial-state_part_in_r²SCAN_eV": 1.08, "final-state_part_in_r²SCAN_eV": -1.03}], "in_r²SCAN": {"bader_charge_without_and_with_the_hole_e": [2.9, 2.46], "species'_gain_of_bader_electrons_with_the_hole": 0.34, "correction_for_the_hole's_images_already_included_eV": 2.67}}, {"line": "N 1s", "atom": "N2", "which_is": "N in C4H12NSi, bonded to 2 C and Si, and to Hf of the surface", "atoms_like_it_with_itself": 1, "bond_lengths_ang": {"C": [1.5, 1.51], "Si": [1.8], "surface Hf": [2.62]}, "height_over_the_clean_face's_outermost_heavy_atom_ang": 0.9, "binding_energy_eV": {"r²SCAN": 403.75, "HSE06": 403.84, "PBEsol": 403.87}, "shifts": [{"from": "free SiH2(NEt2)2's N bonded to 2 C and Si", "eV": {"r²SCAN": 0.21, "HSE06": 0.27, "PBEsol": 0.17}, "initial-state_part_in_r²SCAN_eV": 1.49, "final-state_part_in_r²SCAN_eV": -1.28}], "in_r²SCAN": {"bader_charge_without_and_with_the_hole_e": [-1.48, -1.31], "species'_gain_of_bader_electrons_with_the_hole": 0.19, "correction_for_the_hole's_images_already_included_eV": 2.72}}, {"line": "C 1s", "atom": "C3", "which_is": "C in C4H12NSi, bonded to 2 H, N and C", "atoms_like_it_with_itself": 2, "bond_lengths_ang": {"H": [1.09, 1.09], "N": [1.51], "C": [1.52]}, "height_over_the_clean_face's_outermost_heavy_atom_ang": 1.2, "binding_energy_eV": {"r²SCAN": 290.42, "HSE06": 290.47, "PBEsol": 290.4}, "shifts": [{"from": "free SiH2(NEt2)2's C bonded to 2 H, N and C", "eV": {"r²SCAN": -0.74, "HSE06": -0.72, "PBEsol": -0.78}, "initial-state_part_in_r²SCAN_eV": 0.46, "final-state_part_in_r²SCAN_eV": -1.2}], "in_r²SCAN": {"bader_charge_without_and_with_the_hole_e": [0.28, -0.8], "species'_gain_of_bader_electrons_with_the_hole": 0.13, "range_of_the_like_atoms'_initial-state_shifts_from_this_one_eV": [0.0, 0.08], "correction_for_the_hole's_images_already_included_eV": 2.75}}, {"line": "C 1s", "atom": "C4", "which_is": "C in C4H12NSi, bonded to 3 H and C", "atoms_like_it_with_itself": 2, "bond_lengths_ang": {"H": [1.09, 1.09, 1.09], "C": [1.52]}, "height_over_the_clean_face's_outermost_heavy_atom_ang": 2.1, "binding_energy_eV": {"r²SCAN": 289.79, "HSE06": 289.81, "PBEsol": 289.76}, "shifts": [{"from": "free SiH2(NEt2)2's C bonded to 3 H and C", "eV": {"r²SCAN": -0.42, "HSE06": -0.4, "PBEsol": -0.47}, "initial-state_part_in_r²SCAN_eV": 0.49, "final-state_part_in_r²SCAN_eV": -0.91}], "in_r²SCAN": {"bader_charge_without_and_with_the_hole_e": [0.01, -1.1], "species'_gain_of_bader_electrons_with_the_hole": 0.11, "correction_for_the_hole's_images_already_included_eV": 2.86}}, {"line": "Hf 4f7/2", "atom": "Hf5", "which_is": "surface Hf bonded to 6 O, and to N of the species", "atoms_like_it_with_itself": 1, "bond_lengths_ang": {"O": [2.07, 2.09, 2.15, 2.15, 2.16, 2.21], "species N": [2.62]}, "height_over_the_clean_face's_outermost_heavy_atom_ang": -1.5, "binding_energy_eV": {"r²SCAN": 21.52, "HSE06": 21.54, "PBEsol": 21.15}, "shifts": [{"from": "the substrate's own line", "eV": {"r²SCAN": 0.2, "HSE06": 0.23, "PBEsol": 0.18}, "initial-state_part_in_r²SCAN_eV": 0.18, "final-state_part_in_r²SCAN_eV": 0.02}], "in_r²SCAN": {"bader_charge_without_and_with_the_hole_e": [2.66, 2.77], "correction_for_the_hole's_images_already_included_eV": 2.4}}, {"line": "O 1s", "atom": "O6", "which_is": "surface O bonded to Hf, and to Si of the species", "atoms_like_it_with_itself": 1, "bond_lengths_ang": {"Hf": [2.07], "species Si": [1.62]}, "hydrogen_bonds": ["accepted from O, 1.94 Å from the H"], "height_over_the_clean_face's_outermost_heavy_atom_ang": 0.0, "binding_energy_eV": {"r²SCAN": 535.61, "HSE06": 535.57, "PBEsol": 535.7}, "shifts": [{"from": "the substrate's own line", "eV": {"r²SCAN": 0.41, "HSE06": 0.37, "PBEsol": 0.35}, "initial-state_part_in_r²SCAN_eV": -0.25, "final-state_part_in_r²SCAN_eV": 0.66}], "in_r²SCAN": {"bader_charge_without_and_with_the_hole_e": [-1.5, -0.86], "correction_for_the_hole's_images_already_included_eV": 2.54}}], "agreement_of_the_functionals": {"shifts_whose_sign_they_agree_on": 5, "shifts_whose_sign_they_disagree_on": 0, "other_shifts_within_0.1_eV_of_zero_in_one_or_more": 1, "their_mean_span": "0.07 eV, or 20% of the shifts' mean size"}, "clean_face's_top_atoms'_binding_energies_in_r²SCAN_eV": ["O bonded to H and Hf, 0.0 Å deep: 535.96", "Hf bonded to 7 O, 1.9 Å deep: 21.28", "Hf bonded to 7 O, 2.2 Å deep: 21.59", "O bonded to H and 2 Hf, 0.6 Å deep: 536.22", "O bonded to 3 Hf, 1.3 Å deep: 534.75", "O bonded to 3 Hf, 1.2 Å deep: 535.15", "Hf bonded to 6 O, 1.9 Å deep: 21.52", "O bonded to 4 Hf, 2.8 Å deep: 535.51", "O bonded to 3 Hf, 2.0 Å deep: 534.75", "O bonded to 3 Hf, 1.7 Å deep: 535.11", "O bonded to 3 Hf, 3.2 Å deep: 535.19"], "structure": {"about": "In Å, with z along the outward normal. The atoms with lines are numbered, and the rest of the species and the slab's nearest atoms follow.", "cell_ang": [[11.87, 0.0, 0.0], [-4.945, 11.033, 0.0], [0.0, 0.0, 25.0]], "atoms": ["Si1 0.00 0.00 0.00", "N2 0.71 1.66 -0.04", "C3 -0.37 2.65 0.27", "C4 2.36 3.11 1.19", "Hf5 1.67 2.06 -2.44", "O6 -1.34 -0.05 -0.91", "H -0.38 -0.26 1.41", "H 1.06 -1.03 -0.26", "C -1.03 2.57 1.64", "C 1.80 1.72 0.99", "H -1.59 1.64 1.79", "H -0.31 2.66 2.46", "H -1.74 3.40 1.73", "H -1.15 2.54 -0.49", "H 0.04 3.65 0.12", "H 1.42 1.33 1.94", "H 2.59 1.05 0.65", "H 1.64 3.78 1.67", "H 2.69 3.56 0.25", "H 3.24 3.06 1.84", "H -2.35 -1.69 -1.11", "O 2.96 3.65 -2.80", "Hf -1.30 0.50 -2.90", "O 2.70 1.16 -4.01", "O 0.78 0.11 -2.44", "O 3.44 1.27 -1.52", "O -0.09 2.14 -3.69", "O 0.62 3.98 -2.08", "O 4.76 3.57 -0.88", "H 3.97 2.01 -1.12", "O -2.39 2.34 -2.63", "Hf 1.20 -1.92 -2.82", "O -3.29 -0.04 -2.84", "O -2.22 4.96 -1.52", "O -2.88 -2.41 -1.52", "H 5.59 3.53 -0.41", "H -1.70 5.71 -1.14", "Hf -1.16 3.95 -3.14", "O -0.90 -1.48 -3.55", "O 3.21 -1.34 -2.62", "O -0.04 -3.46 -2.06", "Hf 4.42 0.26 -3.12", "Hf 1.87 5.48 -2.83"]}, "run_times": ["the ground state of a slab in VASP, in PBEsol and then r²SCAN and then HSE06, with its answer to a field (143 atoms): 5,452 s on 16 vCPUs (AMD EPYC).", "a core hole of a slab in VASP, in PBEsol and then r²SCAN and then HSE06, 6 runs (143 atoms): 1,827 to 3,954 s each on 16 vCPUs (AMD EPYC, Intel Xeon)."]}